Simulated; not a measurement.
{"formula": "CaMg2WN4", "space_group": "Pmn2_1", "property": "effective masses", "method": {"name": "r²SCAN without spin–orbit coupling or phonons, as the bare bands' conductivity masses, averaged over each edge's carriers at 300 K", "program": "The DFT code and BoltzTraP2 26.3.1", "known_error": "We have no test on bands as narrow as its holes', whose masses depend strongly on the functional, and whose real carriers often hop as small polarons, while in our tests the electrons' masses of 12 semiconductors were 8% off HSE06's."}, "notes": ["A carrier's mass is the harmonic mean over directions.", "The distance to the next band is the least at one k-point, among the states within 0.1 eV of the edge.", "Coordinates of k are in the reciprocal axes of the conventional cell.", "The remaining notes are on the crystal's structure and ground state.", "The gap in r²SCAN is typically 20 to 30% too narrow, by our tests."], "structure": {"cell": {"a": 7.197, "b": 5.845, "c": 5.335}, "sites": [["Ca", "2a", 0, 0.1694, 0], ["Mg", "4b", 0.2469, 0.3308, 0.4832], ["W", "2a", 0, 0.8134, 0.474], ["N", "2a", 0, 0.1323, 0.5401], ["N", "2a", 0, 0.7845, 0.1272], ["N", "4b", 0.2122, 0.6686, 0.5949]], "relaxed_in": "r²SCAN", "starting_structure": "a calculated one from the Alexandria database"}, "values": {"electron_mass_mₑ": 1.3, "electron_masses_by_direction_mₑ": {"along a": 1.0, "along c": 1.1, "along b": 2.0}, "electron_density_of_states_mass_mₑ": 1.7, "effective_density_of_conduction_states_at_300_K_per_cm3": 5.5e+19, "conduction_bottom_at": "near k = (0, 0.07, 0)", "distance_to_the_next_conduction_band_eV": 0.07, "hole_mass_mₑ": 3.5, "hole_masses_by_direction_mₑ": {"along a": 2.9, "along b": 3.0, "along c": 5.2}, "hole_density_of_states_mass_mₑ": 4.8, "effective_density_of_valence_states_at_300_K_per_cm3": 2.6e+20, "valence_top_at": "zone-boundary point k = (0, 0.5, 0)", "distance_to_the_next_valence_band_eV": 0.0}, "ground_state": {"method": "r²SCAN", "program": "dft", "energy_above_hull_meV_per_atom": 1, "magnetic_order": "none"}, "run_times": {"this_property": ["r²SCAN single point with band energies, 3 runs (16 atoms, 48 k-points): from 12 s (bands at 1 k-point) to 30 s (bands at 54 k-points) on 4 vCPUs (AMD EPYC), summing to 71 s.", "r²SCAN single point with band energies, 4 runs (16 atoms, 48 k-points): from 16 s (bands at 277 k-points) to 26 s (bands at 320 k-points) on 16 vCPUs (AMD EPYC), summing to 86 s.", "BoltzTraP2, band interpolation and Boltzmann transport (16 atoms, 8 bands, 599 irreducible k-points): 19 s on 4 vCPUs (Intel Xeon).", "Together these used 29 vCPU-minutes."]}}